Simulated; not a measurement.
{"material": "amorphous Zn₀.₆Y₀.₄O₁.₂ on monolayer WS₂", "family": "amorphous insulators on monolayer channels", "design": {"channel": "WS2", "host": "Zn", "guest": "Y", "share": 0.4, "nitrogen": 0}, "what": "one periodic stack of amorphous Zn₀.₆Y₀.₄O₁.₂ and monolayer WS₂, with two interfaces", "formula": "W12Y24Zn36H8O76S24", "method": "A stack is periodic, with one perfect trigonal prismatic sheet of 12 formula units between the two faces of a film of the insulator. The film was melted and quenched alone by the learned potential PET-MAD, with every mass set to 25 u, and four hydrogens on each face, which extra anions balance (two H₂O in an oxide). Restraints kept it within 21 Å, the anions apart, and each hydrogen on an anion near its face. That potential, with D3's dispersion, laid the sheet on the film and set the stack's height. Then r²SCAN+rVV10 relaxed its atoms for up to about eight steps at Γ, and r²SCAN at one other k-point lined up the sheet and the film's middle by the potentials at their atoms. The insulator's edges are medians over 6 cells of the glass alone, which PET-MAD quenched and r²SCAN relaxed. They are from PBE0 with 1/ε∞ of exact exchange, in one snapshot of PET-MAD's zero-point and 300 K vibrations. The sheet is cut from the 2H crystal, as r²SCAN+rVV10 relaxes that. Its edges are the free sheet's in HSE06, each moved as spin–orbit coupling moves r²SCAN's. The code is our DFT code, but for the crystal, the spin–orbit shifts and the glass's ε∞, which are VASP's.", "check_against_measurements": {"summary": "This method failed its check, against 20 barriers for holes by photoemission on MoS₂ and WS₂ of one or more layers. A change of insulator was 1.31 eV off (root mean square), where 0.5 was allowed and predicting no change gives 1.28. The values were 1.0 eV off, and the worst, one each of TiO₂ and ZnO, 2.5 eV. Three changes of channel on silica were 0.95 eV off, against 0.57. Six conduction edges by internal photoemission were from 0.4 eV too low to 1.4 eV too high. These figures are from before hydrogen was tethered to the anions in the melt. The channel's gap, which the barrier for electrons subtracts, is unchecked, as are the density, the permittivity and the bonds.", "properties": {}}, "caveats": ["The barriers rest on the dipoles of the film's faces, which the potential and the assumed amount of hydrogen set, and the standard errors leave that out. The potential feels no long-range field, and nothing keeps a film unpolarised. So a stack's barriers are for the film's middle, between faces whose own can differ by 2 eV. An insulator that is grown on a sheet may meet it quite differently, and its screening of the sheet's gap isn't included.", "A stack has a gap if r²SCAN gives it over 0.3 eV at its one k-point. The others are averaged in, and the mean is unsound if they are the majority.", "By our own rule, a cell is partly crystallised if its cations' strongest Bragg peak is over half a perfect crystal's. Glassy ones have 0.15 to 0.4 of it, and some lie between.", "The hybrid's gaps of these glasses can miss those of real films by about 2 eV either way. Silica's is 9.9 eV against a measured 8.9 (Afanas'ev and Stesmans, 2000).", "The quick quench leaves defects in some films, such as molecules of water, or silicon with under four anions."], "this_stack": {"electron_barrier_ev": 1.092, "hole_barrier_ev": 1.011, "r2scan_gap_at_one_k_point_ev": 2.032}, "mean_of_all_stacks": {"electron_barrier_ev": 1.341, "hole_barrier_ev": 0.764, "percent_with_a_gap": 100.0}, "partly_crystallised": false, "strongest_bragg_peak_of_the_cations": 0.189, "closest_pair_across_without_hydrogen": {"atoms": "S–O", "angstrom": 2.71}, "hydrogens_on_no_anion": 0, "oxygens_with_two_or_more_hydrogens": 0, "quench_ps": 15.3, "structure_from_learned_potential": {"lattice_angstrom": [[10.97, 0.0, 0.0], [-5.485, 9.5, 0.0], [0.0, 0.0, 26.327]], "sites_fractional": [["W", 0.1703, 0.6834, 0.0531], ["S", 0.8379, 0.3497, 0.994], ["S", 0.8369, 0.3498, 0.113], ["W", 0.3371, 0.017, 0.0519], ["S", 0.0034, 0.6819, 0.9936], ["S", 0.0044, 0.6836, 0.1126], ["W", 0.17, 0.1814, 0.0525], ["S", 0.8347, 0.8483, 0.9937], ["S", 0.8374, 0.8494, 0.1127], ["W", 0.3362, 0.5157, 0.0539], ["S", 0.0029, 0.1833, 0.9948], ["S", 0.0043, 0.1824, 0.1123], ["W", 0.5032, 0.8513, 0.053], ["S", 0.1711, 0.5162, 0.994], ["S", 0.1706, 0.5175, 0.1129], ["W", 0.504, 0.3488, 0.053], ["S", 0.169, 0.0154, 0.9928], ["S", 0.1705, 0.0159, 0.1116], ["W", 0.6707, 0.6824, 0.054], ["S", 0.3381, 0.3508, 0.9937], ["S", 0.3348, 0.3464, 0.1117], ["W", 0.8358, 0.0151, 0.0535], ["S", 0.5039, 0.6821, 0.9958], ["S", 0.5032, 0.6862, 0.1119], ["W", 0.6708, 0.1834, 0.0533], ["S", 0.3366, 0.8487, 0.993], ["S", 0.3366, 0.8525, 0.1114], ["W", 0.8377, 0.5159, 0.0534], ["S", 0.5054, 0.1841, 0.9932], ["S", 0.5026, 0.1824, 0.1122], ["W", 0.0031, 0.8487, 0.0528], ["S", 0.6709, 0.5162, 0.9944], ["S", 0.67, 0.5148, 0.1125], ["W", 0.0033, 0.3503, 0.0537], ["S", 0.6699, 0.0162, 0.9939], ["S", 0.6699, 0.0163, 0.1129], ["O", 0.7427, 0.105, 0.5219], ["Zn", 0.0213, 0.3846, 0.3904], ["O", 0.5061, 0.075, 0.346], ["O", 0.6951, 0.5994, 0.8723], ["Y", 0.8624, 0.825, 0.633], ["O", 0.4276, 0.5409, 0.7114], ["Y", 0.4893, 0.9887, 0.7786], ["O", 0.7115, 0.8417, 0.6813], ["Zn", 0.3319, 0.6638, 0.5685], ["Zn", 0.4498, 0.2939, 0.5145], ["O", 0.4799, 0.5226, 0.1965], ["O", 0.3946, 0.2448, 0.3763], ["O", 0.947, 0.6854, 0.6265], ["O", 0.529, 0.0292, 0.4449], ["Y", 0.7656, 0.0341, 0.4453], ["Y", 0.8263, 0.2199, 0.5951], ["Zn", 0.1727, 0.7092, 0.2574], ["O", 0.2869, 0.5298, 0.509], ["Zn", 0.6233, 0.174, 0.5008], ["Y", 0.0475, 0.8175, 0.8], ["O", 0.1628, 0.2928, 0.8835], ["Zn", 0.5373, 0.3285, 0.3224], ["Zn", 0.635, 0.7039, 0.2853], ["Zn", 0.4153, 0.6755, 0.4631], ["O", 0.8584, 0.4009, 0.6458], ["Zn", 0.0383, 0.4363, 0.2805], ["O", 1.0, 0.5138, 0.4439], ["O", 0.1547, 0.3144, 0.3771], ["Y", 0.4289, 0.0218, 0.606], ["O", 0.6092, 0.8109, 0.4844], ["Y", 0.0227, 0.1183, 0.8263], ["O", 0.1623, 0.0608, 0.788], ["O", 0.6341, 0.0381, 0.253], ["Zn", 0.3713, 0.6066, 0.2193], ["Zn", 0.5129, 0.7104, 0.6679], ["Zn", 0.0791, 0.512, 0.7824], ["Y", 0.1983, 0.1715, 0.4191], ["Y", 0.6947, 0.4198, 0.8262], ["O", 0.7245, 0.5798, 0.5336], ["O", 0.7842, 0.7504, 0.3337], ["O", 0.2736, 0.5798, 0.8081], ["O", 0.9357, 0.2383, 0.2879], ["O", 0.8953, 0.153, 0.6644], ["O", 0.3913, 0.2026, 0.2664], ["Zn", 0.4336, 0.3674, 0.2374], ["Zn", 0.0768, 0.2014, 0.6373], ["O", 0.6253, 0.0273, 0.6143], ["O", 0.4531, 0.82, 0.7154], ["O", 0.9342, 0.8863, 0.8453], ["Zn", 0.5615, 0.5313, 0.7587], ["Y", 0.0557, 0.4547, 0.5149], ["O", 0.6779, 0.9335, 0.3719], ["Zn", 0.5849, 0.5834, 0.5761], ["O", 0.5095, 0.1944, 0.7892], ["O", 0.9897, 0.5652, 0.2515], ["O", 0.6762, 0.1306, 0.729], ["O", 0.1979, 0.3978, 0.6478], ["O", 0.728, 0.3718, 0.3232], ["O", 0.1, 0.5823, 0.709], ["Zn", 0.2493, 0.3611, 0.5478], ["O", 0.7423, 0.6675, 0.2308], ["Y", 0.8365, 0.5892, 0.2977], ["O", 0.6688, 0.5565, 0.6404], ["Zn", 0.2161, 0.3859, 0.7232], ["Y", 0.8853, 0.5715, 0.7018], ["O", 0.424, 0.387, 0.5746], ["Zn", 0.0341, 0.1702, 0.3212], ["O", 0.134, 0.5958, 0.5818], ["O", 0.5962, 0.3219, 0.4629], ["O", 0.747, 0.303, 0.8712], ["O", 0.3129, 0.736, 0.2066], ["O", 0.3948, 0.8542, 0.5469], ["O", 0.8362, 0.0229, 0.7804], ["O", 0.0791, 0.0302, 0.6283], ["Y", 0.7963, 0.5091, 0.4678], ["O", 0.7867, 0.6973, 0.437], ["Zn", 0.1259, 0.663, 0.3913], ["Y", 0.4459, 0.3816, 0.6574], ["Y", 0.4519, 0.8509, 0.366], ["Zn", 0.0754, 0.4825, 0.6451], ["O", 0.2561, 0.8913, 0.7591], ["O", 0.5726, 0.9439, 0.8444], ["O", 0.8446, 0.0653, 0.888], ["Y", 0.3364, 0.4939, 0.3369], ["Y", 0.3538, 0.4922, 0.8634], ["Zn", 0.5134, 0.1776, 0.4086], ["O", 0.2977, 0.7533, 0.4305], ["O", 0.1516, 0.5386, 0.3419], ["Zn", 0.3487, 0.2214, 0.7866], ["O", 0.2234, 0.4248, 0.2542], ["O", 0.5229, 0.4916, 0.3012], ["Zn", 0.1196, 0.7708, 0.5888], ["Y", 0.9674, 0.856, 0.389], ["Zn", 0.5956, 0.2493, 0.7177], ["O", 0.3025, 0.8547, 0.3001], ["Zn", 0.6842, 0.0011, 0.6799], ["O", 0.6272, 0.719, 0.7845], ["Zn", 0.8013, 0.8552, 0.7463], ["O", 0.4667, 0.7161, 0.2899], ["O", 0.4456, 0.1241, 0.5354], ["O", 0.2475, 0.2185, 0.4986], ["O", 0.4608, 0.6401, 0.3949], ["Zn", 0.255, 0.769, 0.7037], ["Y", 0.0512, 0.0326, 0.5338], ["O", 0.9695, 0.0188, 0.4517], ["O", 0.8339, 0.8887, 0.5583], ["O", 0.0403, 0.2603, 0.558], ["O", 0.4524, 0.1811, 0.6649], ["O", 0.2069, 0.9687, 0.4133], ["O", 0.9388, 0.5759, 0.7921], ["Zn", 0.6049, 0.901, 0.551], ["Y", 0.1982, 0.0221, 0.7005], ["O", 0.8422, 0.2265, 0.4007], ["O", 0.9532, 0.8146, 0.7238], ["Zn", 0.4341, 0.6835, 0.7669], ["O", 0.089, 0.0444, 0.3383], ["Zn", 0.8047, 0.5111, 0.5923], ["Y", 0.7135, 0.829, 0.8567], ["O", 0.2415, 0.8795, 0.6482], ["Zn", 0.7006, 0.1221, 0.8706], ["O", 0.4932, 0.7033, 0.8905], ["Y", 0.7312, 0.1695, 0.3265], ["O", 0.0558, 0.3198, 0.7698], ["O", 0.4517, 0.408, 0.8159], ["O", 0.1274, 0.8835, 0.5317], ["O", 0.2831, 0.2496, 0.7152], ["O", 0.6715, 0.4471, 0.738], ["Zn", 0.4551, 0.8767, 0.2491], ["Zn", 0.8793, 0.1894, 0.7375], ["O", 0.5117, 0.7038, 0.5952], ["Zn", 0.7527, 0.7599, 0.5016], ["Y", 0.3103, 0.9227, 0.4811], ["O", 0.998, 0.6967, 0.3554], ["Y", 0.2925, 0.0425, 0.3233], ["Zn", 0.6603, 0.7346, 0.3896], ["O", 0.8399, 0.4013, 0.5379], ["H", 0.1743, 0.3486, 0.2306], ["H", 0.583, 0.5823, 0.2023], ["H", 0.6906, 0.0533, 0.2232], ["H", 0.801, 0.7395, 0.2069], ["H", 0.8763, 0.0894, 0.9226], ["H", 0.1252, 0.2709, 0.9175], ["H", 0.7318, 0.6023, 0.9058], ["H", 0.4729, 0.7786, 0.883]]}, "structure_after_r2scan": {"lattice_angstrom": [[10.97, 0.0, 0.0], [-5.485, 9.5, 0.0], [0.0, 0.0, 26.327]], "sites_fractional": [["W", 0.1656, 0.7314, 0.0563], ["S", 0.8318, 0.3982, 0.9955], ["S", 0.8323, 0.3979, 0.1155], ["W", 0.3319, 0.0649, 0.0553], ["S", 0.9994, 0.731, 0.9961], ["S", 0.9987, 0.7312, 0.1157], ["W", 0.1643, 0.2299, 0.0544], ["S", 0.8301, 0.8955, 0.9964], ["S", 0.8325, 0.8982, 0.1157], ["W", 0.3312, 0.5648, 0.0566], ["S", 0.997, 0.2308, 0.9957], ["S", 0.9992, 0.2311, 0.1147], ["W", 0.4978, 0.8987, 0.057], ["S", 0.166, 0.5654, 0.9962], ["S", 0.163, 0.5632, 0.1157], ["W", 0.4984, 0.3974, 0.0556], ["S", 0.1644, 0.0626, 0.9952], ["S", 0.1652, 0.0651, 0.1148], ["W", 0.6643, 0.731, 0.0567], ["S", 0.3335, 0.4007, 0.9958], ["S", 0.3285, 0.3935, 0.1142], ["W", 0.8313, 0.0638, 0.0557], ["S", 0.4978, 0.7329, 0.9983], ["S", 0.498, 0.7321, 0.1164], ["W", 0.6656, 0.2323, 0.0555], ["S", 0.3323, 0.8975, 0.9963], ["S", 0.3307, 0.8994, 0.1159], ["W", 0.8331, 0.5643, 0.0557], ["S", 0.499, 0.2315, 0.9956], ["S", 0.4983, 0.2312, 0.1153], ["W", 0.9985, 0.8973, 0.0556], ["S", 0.6658, 0.5657, 0.9968], ["S", 0.6659, 0.5626, 0.1148], ["W", 0.998, 0.3979, 0.0553], ["S", 0.6639, 0.0639, 0.9964], ["S", 0.6664, 0.0664, 0.1156], ["O", 0.7408, 0.1079, 0.5194], ["Zn", 0.0175, 0.3835, 0.3922], ["O", 0.4999, 0.075, 0.3438], ["O", 0.651, 0.5414, 0.8727], ["Y", 0.8364, 0.7776, 0.6178], ["O", 0.4363, 0.5121, 0.7077], ["Y", 0.4986, 0.9683, 0.7745], ["O", 0.7253, 0.8178, 0.6774], ["Zn", 0.3371, 0.6563, 0.5678], ["Zn", 0.4344, 0.272, 0.5102], ["O", 0.4823, 0.5349, 0.1967], ["O", 0.3902, 0.2432, 0.3755], ["O", 0.9535, 0.6716, 0.6339], ["O", 0.5183, 0.0232, 0.4426], ["Y", 0.7587, 0.0313, 0.4431], ["Y", 0.8277, 0.2059, 0.5957], ["Zn", 0.1599, 0.7053, 0.2585], ["O", 0.2811, 0.5192, 0.5081], ["Zn", 0.6112, 0.162, 0.5003], ["Y", 0.0668, 0.7994, 0.8083], ["O", 0.2019, 0.2775, 0.8816], ["Zn", 0.5328, 0.3228, 0.3192], ["Zn", 0.6283, 0.712, 0.2875], ["Zn", 0.4052, 0.6688, 0.4626], ["O", 0.8727, 0.3847, 0.6508], ["Zn", 0.9983, 0.435, 0.286], ["O", 0.9909, 0.5072, 0.446], ["O", 0.1506, 0.3139, 0.3777], ["Y", 0.4374, 0.0085, 0.6048], ["O", 0.6048, 0.8064, 0.479], ["Y", 0.0407, 0.1015, 0.8281], ["O", 0.1704, 0.0367, 0.7888], ["O", 0.6275, 0.0262, 0.2511], ["Zn", 0.3624, 0.6048, 0.2214], ["Zn", 0.5225, 0.6858, 0.6652], ["Zn", 0.1105, 0.495, 0.7849], ["Y", 0.1906, 0.1647, 0.4176], ["Y", 0.6817, 0.3828, 0.8255], ["O", 0.7555, 0.6152, 0.5401], ["O", 0.7774, 0.7553, 0.3355], ["O", 0.3014, 0.5577, 0.8101], ["O", 0.9346, 0.2417, 0.2849], ["O", 0.9018, 0.1378, 0.6642], ["O", 0.3862, 0.204, 0.2649], ["Zn", 0.4145, 0.3717, 0.2388], ["Zn", 0.076, 0.169, 0.6377], ["O", 0.6311, 0.0067, 0.6133], ["O", 0.4681, 0.798, 0.7128], ["O", 0.9448, 0.8667, 0.8513], ["Zn", 0.5848, 0.5119, 0.7494], ["Y", 0.0522, 0.4488, 0.517], ["O", 0.6678, 0.9364, 0.3689], ["Zn", 0.5764, 0.5595, 0.5697], ["O", 0.5238, 0.1746, 0.7834], ["O", 0.9734, 0.5692, 0.2505], ["O", 0.6907, 0.1066, 0.7284], ["O", 0.2055, 0.3662, 0.6447], ["O", 0.726, 0.3657, 0.3194], ["O", 0.1304, 0.5594, 0.7094], ["Zn", 0.2412, 0.3494, 0.5473], ["O", 0.7419, 0.6864, 0.2328], ["Y", 0.8173, 0.5872, 0.2981], ["O", 0.6595, 0.5309, 0.6357], ["Zn", 0.2261, 0.3552, 0.721], ["Y", 0.9231, 0.5625, 0.7095], ["O", 0.4193, 0.3722, 0.5686], ["Zn", 0.0321, 0.175, 0.3212], ["O", 0.1405, 0.5842, 0.5852], ["O", 0.5949, 0.3185, 0.4648], ["O", 0.7288, 0.2755, 0.8778], ["O", 0.2998, 0.7309, 0.2066], ["O", 0.3973, 0.8434, 0.5438], ["O", 0.8519, 0.9952, 0.7808], ["O", 0.0602, 0.9912, 0.625], ["Y", 0.795, 0.5085, 0.4744], ["O", 0.7803, 0.6841, 0.4361], ["Zn", 0.114, 0.6564, 0.3907], ["Y", 0.4408, 0.3511, 0.6506], ["Y", 0.442, 0.8503, 0.3666], ["Zn", 0.0881, 0.4576, 0.6453], ["O", 0.2635, 0.8682, 0.7579], ["O", 0.5849, 0.9267, 0.8404], ["O", 0.8571, 0.0591, 0.886], ["Y", 0.331, 0.4917, 0.3366], ["Y", 0.4013, 0.4759, 0.8607], ["Zn", 0.5088, 0.1762, 0.4073], ["O", 0.2859, 0.7442, 0.4299], ["O", 0.1405, 0.5332, 0.3399], ["Zn", 0.3568, 0.191, 0.7767], ["O", 0.2432, 0.4079, 0.2536], ["O", 0.5262, 0.4947, 0.3018], ["Zn", 0.1178, 0.7555, 0.5906], ["Y", 0.9615, 0.8508, 0.3885], ["Zn", 0.6318, 0.2426, 0.7113], ["O", 0.2937, 0.852, 0.3001], ["Zn", 0.6972, 0.9783, 0.6774], ["O", 0.6393, 0.6926, 0.7816], ["Zn", 0.813, 0.8301, 0.7423], ["O", 0.4547, 0.7126, 0.2903], ["O", 0.4315, 0.1058, 0.5348], ["O", 0.2348, 0.2023, 0.4978], ["O", 0.453, 0.6384, 0.3943], ["Zn", 0.2714, 0.7522, 0.7017], ["Y", 0.0445, 0.0192, 0.5322], ["O", 0.9595, 0.0083, 0.4503], ["O", 0.8218, 0.9002, 0.5539], ["O", 0.0348, 0.2522, 0.556], ["O", 0.5085, 0.1957, 0.6539], ["O", 0.2, 0.963, 0.4129], ["O", 0.978, 0.5652, 0.7955], ["Zn", 0.6163, 0.8932, 0.5493], ["Y", 0.1647, 0.9698, 0.7003], ["O", 0.8401, 0.2209, 0.3977], ["O", 0.9654, 0.7865, 0.7337], ["Zn", 0.4467, 0.6579, 0.7634], ["O", 0.0829, 0.044, 0.3383], ["Zn", 0.802, 0.4865, 0.6032], ["Y", 0.7255, 0.8238, 0.8502], ["O", 0.2512, 0.8675, 0.6485], ["Zn", 0.7021, 0.1022, 0.8705], ["O", 0.5215, 0.6895, 0.8935], ["Y", 0.7234, 0.1572, 0.3248], ["O", 0.072, 0.2946, 0.7698], ["O", 0.4626, 0.3796, 0.8038], ["O", 0.1108, 0.8589, 0.5315], ["O", 0.2774, 0.2039, 0.7065], ["O", 0.7079, 0.4361, 0.7394], ["Zn", 0.4433, 0.8728, 0.2493], ["Zn", 0.8917, 0.1646, 0.7384], ["O", 0.5173, 0.6898, 0.5924], ["Zn", 0.7536, 0.7654, 0.4972], ["Y", 0.3005, 0.9115, 0.481], ["O", 0.9873, 0.6896, 0.3535], ["Y", 0.2861, 0.0424, 0.3209], ["Zn", 0.6509, 0.7259, 0.3917], ["O", 0.8403, 0.4023, 0.5435], ["H", 0.1503, 0.3446, 0.2404], ["H", 0.5838, 0.5951, 0.2045], ["H", 0.6763, 0.0517, 0.2191], ["H", 0.8072, 0.768, 0.2137], ["H", 0.8883, 0.0828, 0.9206], ["H", 0.1634, 0.2703, 0.9151], ["H", 0.6865, 0.558, 0.907], ["H", 0.4816, 0.7505, 0.8895]]}, "definitions": "The barrier for holes is the channel's valence edge less the insulator's, and that for electrons is the insulator's conduction edge less the channel's. By our own rule, the glass's valence edge passes over one filled level for every 20 anions, which in oxides usually puts it 0.2 to 0.7 eV under the highest, and with nitrogen can put it further. Its conduction edge passes over up to as many empty levels that are spread over fewer than ten atoms.", "run_times": ["r²SCAN and HSE06 on the channel in our DFT code, 2 runs (3 to 12 atoms): 22 to 28 s each on 16 vCPUs (AMD EPYC, Intel Xeon).", "melt, quench and vibrations of the glass with PET-MAD, 6 runs (121 atoms): 2,053 to 3,051 s each on 4 vCPUs (AMD EPYC).", "r²SCAN relaxation of the glass in our DFT code, 6 runs (121 atoms): 161 to 612 s each on 16 vCPUs (AMD EPYC).", "levels of the glass in our DFT code, once with HSE06 and twice with dielectric-dependent PBE0, 6 runs (121 atoms): 383 to 697 s each on 16 vCPUs (AMD EPYC, Intel Xeon).", "melt and quench of the film with PET-MAD, 16 runs (144 atoms): 1,755 to 3,097 s each on 4 vCPUs (AMD EPYC, Intel Xeon).", "relaxation of the sheet on the film with PET-MAD and D3, 16 runs (180 atoms): 437 to 647 s each on 4 vCPUs (AMD EPYC, Intel Xeon).", "r²SCAN+rVV10 relaxation of the stack in our DFT code, 16 runs (180 atoms): 72 to 144 s each on 16 vCPUs (AMD EPYC, Intel Xeon)."]}